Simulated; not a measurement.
{"formula": "ScZrTi", "space_group": "P-6m2", "property": "optical response and colour of a metal", "method": {"name": "r²SCAN", "program": "dft", "known_error": "In our tests on 21 metals, its reflectance near 633 nm missed the measured one by 4 percentage points in the median, but by 19 to 28 in copper, TiN and AuAl₂, and in an earlier test by 38 in VN."}, "notes": ["The spectrum is that of independent particles, without local fields or spin–orbit coupling. The free electrons' damping isn't calculated, but taken as 0.1 eV. The transitions between bands are smeared by 0.1 eV, and their lifetimes, which would smooth peaks and dips, are left out.", "A reflectance is a flat surface's at normal incidence, and the colour is that of its mirror reflection in daylight. They and ε are means over polarisations. The film is free-standing and has that mean ε, and the sunlight is AM1.5G. The sphere is far smaller than the wavelength, and a value for a range is a mean over photon energy. The dip is the lowest clear local minimum from 390 to 750 nm, and its place is only rough.", "These are the figures of the magnetic order that is given, and can change much with that order. The plasma energy and colour can be far off if the moments are false.", "The lowest plasmon is taken as the first energy at which ε₁ rises through zero with an ε₂ under 2, or under 5 if that zero is sharp. The strongest peak of energy loss can lie far higher.", "The remaining notes are on the crystal's structure and ground state.", "r²SCAN can give a metal moments that are too large, or that the real one lacks, and can choose the wrong order."], "values": {"unscreened_plasma_energy_of_free_electrons_eV": 3.35, "least_unscreened_plasma_energy_over_polarisations_eV": 2.96, "polarisation_of_plasmon_and_onset": "along c", "lowest_plasmon_eV": 6.86, "interband_onset_eV": null, "reflectance_percent": {"450 nm": 54, "550 nm": 57, "633 nm": 59, "650 nm": 58}, "permittivity_at_633_nm": {"ε1": 0.09, "ε2": 28}, "dip_in_reflectance": {"wavelength_nm": 400, "reflectance_percent": 53}, "interband_ε2": {"0.5 eV": 30, "0.75 eV": 48, "1 eV": 37, "1.25 eV": 24, "1.5 eV": 23, "2 eV": 27, "3 eV": 15, "5 eV": 7.6}, "colour_CIELAB": {"L*": 80, "a*": 0, "b*": 3, "C*": 3}, "sunlight_absorbed_by_an_opaque_piece_percent": 43, "daylight_through_a_10_nm_film_percent": 19, "width_of_hyperbolic_range_eV": 0.0, "absorption_of_a_small_sphere_in_water_um2_per_um3": {"400 to 700 nm": 14, "700 to 1350 nm": 4.8}, "mean_interband_ε2_from_800_to_2500_nm": 33}, "structure": {"cell": {"a": 4.886, "c": 3.106}, "sites": [["Sc", "1a", 0, 0, 0], ["Zr", "1d", "1/3", "2/3", 0.5], ["Ti", "1e", "2/3", "1/3", 0]], "relaxed_in": "r²SCAN", "starting_structure": "a calculated one from the Alexandria database"}, "ground_state": {"method": "r²SCAN", "program": "dft", "energy_above_hull_meV_per_atom": 83, "magnetic_order": "ferromagnetic"}, "notes_on_the_results": {"notes": ["The free electrons' plasma energy is 3.35 eV (3.0 across c and 4.0 along c). The plasmon is given for light polarised along c, where the crystal conducts best. That polarisation's ε₁ first rises through zero at 0.94 eV, but with an ε₂ of 19 that is too damped to count as a plasmon. The lowest zero that is sharp, or has little loss, is the plasmon at 6.86 eV. By axis, the lowest plasmons are: none under 8 eV (a zero at 0.45 eV is too damped) across c and 6.86 eV (a zero at 0.94 eV is too damped) along c.", "Up to 8 eV, the mean ε₂ of the transitions between bands has local peaks of 49 at 0.8 eV, 29 at 1.8 eV and 4.0 at 7.2 eV. For light polarised along c, the ε₂ of the transitions between bands is already over 1 at 0.3 eV, the lowest energy that is looked at, so no onset is given. A clear window, in which it stays under 1 just above the plasmon, is looked for only where the plasmon lies under 5 eV.", "At 633 nm, by axis, ε is −1.4 + 31i across c and 3.1 + 23i along c. Depending on the polarisation, it reflects 61% across c and 54% along c, a contrast of 8 points by the unrounded values.", "The absorption of a small sphere of it in water has no strong, clear peak between 0.5 and 5 eV, but rises to 70 μm² per μm³ by 5 eV. The sphere's plasmon needs ε₁ near −3.5 and a small ε₂.", "From 1.92 eV to 2.68 eV, ε₁ is negative for one polarisation and positive for another, and that is the widest of several such stretches. But to count as hyperbolic it has to be larger in size than ε₂ in both, and no such range is 0.05 eV wide. Within that stretch it comes nearest at 2.24 eV, where ε is −5.6 + 23i across c and 2.3 + 19i along c."]}, "run_times": {"this_property": ["r²SCAN single point with independent-particle optics (3 atoms, 4,704 k-points, 52 bands, k·p interpolation between the k-points, spin-polarised): 3.7 min on 4 vCPUs (Intel Xeon)."]}}